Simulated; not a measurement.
{"formula": "C15H13NO5", "space_group": "P1", "property": "band gap", "method": {"name": "HSE06, without phonons or spin–orbit coupling, but for the values that name the coupling", "program": "dft", "known_error": ""}, "notes": ["Coordinates of k are in the reciprocal axes of the conventional cell."], "structure": {"cell": {"a": 6.833, "b": 7.514, "c": 12.147, "alpha": 94.23, "beta": 97.02, "gamma": 93.05}, "sites": [["C", "1a", 0, 0, 0], ["C", "1a", -0.0014, 0.8982, 0.09], ["C", "1a", 0.0109, 0.3228, 0.2325], ["C", "1a", 0.0516, 0.092, 0.3996], ["C", "1a", 0.0752, 0.9737, 0.4944], ["C", "1a", 0.1977, 0.2736, 0.2707], ["C", "1a", 0.2169, 0.1565, 0.3545], ["C", "1a", 0.2782, 0.3852, 0.6157], ["C", "1a", 0.2902, 0.5218, 0.5454], ["C", "1a", 0.4024, 0.6725, 0.8603], ["C", "1a", 0.4214, 0.822, 0.8017], ["C", "1a", 0.4362, 0.2779, 0.6326], ["C", "1a", 0.436, 0.6909, 0.9759], ["C", "1a", 0.4583, 0.5505, 0.4928], ["C", "1a", 0.4718, 0.6997, 0.4177], ["C", "1a", 0.4737, 0.9877, 0.8606], ["C", "1a", 0.482, 0.8557, 0.038], ["C", "1a", 0.5008, 0.0033, 0.9763], ["C", "1a", 0.5023, 0.8822, 0.1621], ["C", "1a", 0.5071, 0.1516, 0.8029], ["C", "1a", 0.6053, 0.3032, 0.5821], ["C", "1a", 0.6151, 0.4408, 0.5123], ["C", "1a", 0.8434, 0.2587, 0.2741], ["C", "1a", 0.8649, 0.1426, 0.3579], ["C", "1a", 0.8841, 0.6338, 0.7574], ["C", "1a", 0.9213, 0.7303, 0.8707], ["C", "1a", 0.9274, 0.631, 0.9636], ["C", "1a", 0.9586, 0.9157, 0.8931], ["C", "1a", 0.9638, 0.7129, 0.0714], ["C", "1a", 0.9723, 0.6081, 0.17], ["H", "1a", 0.0272, 0.9592, 0.1743], ["H", "1a", 0.0305, 0.1435, 0.0104], ["H", "1a", 0.0443, 0.0462, 0.5711], ["H", "1a", 0.1481, 0.3589, 0.6564], ["H", "1a", 0.1662, 0.6051, 0.5298], ["H", "1a", 0.2276, 0.9345, 0.5083], ["H", "1a", 0.3242, 0.3262, 0.2346], ["H", "1a", 0.3615, 0.1156, 0.3865], ["H", "1a", 0.3251, 0.7202, 0.3752], ["H", "1a", 0.3679, 0.5407, 0.8182], ["H", "1a", 0.3914, 0.8007, 0.1964], ["H", "1a", 0.4022, 0.8101, 0.7115], ["H", "1a", 0.4849, 0.0222, 0.187], ["H", "1a", 0.5351, 0.135, 0.0193], ["H", "1a", 0.567, 0.6641, 0.354], ["H", "1a", 0.6465, 0.8464, 0.2002], ["H", "1a", 0.6852, 0.8577, 0.496], ["H", "1a", 0.7249, 0.2157, 0.5978], ["H", "1a", 0.7003, 0.3012, 0.2413], ["H", "1a", 0.7465, 0.4628, 0.4718], ["H", "1a", 0.7352, 0.0903, 0.3913], ["H", "1a", 0.7342, 0.6501, 0.7184], ["H", "1a", 0.9024, 0.4871, 0.9503], ["H", "1a", 0.9009, 0.4916, 0.7643], ["H", "1a", 0.9465, 0.7625, 0.4051], ["H", "1a", 0.9826, 0.6848, 0.701], ["O", "1a", 0.0527, 0.1746, 0.8167], ["O", "1a", 0.3053, 0.4049, 0.9884], ["O", "1a", 0.416, 0.1337, 0.6974], ["O", "1a", 0.5309, 0.5168, 0.1199], ["O", "1a", 0.5425, 0.8654, 0.478], ["O", "1a", 0.604, 0.2842, 0.8448], ["O", "1a", 0.8428, 0.9846, 0.7158], ["O", "1a", 0.9387, 0.8196, 0.4787], ["O", "1a", 0.97, 0.6723, 0.2644], ["O", "1a", 0.991, 0.4332, 0.1441], ["N", "1a", 0.4219, 0.5259, 0.0319], ["N", "1a", 0.9522, 0.033, 0.8019]], "relaxed_in": "r²SCAN+rVV10", "starting_structure": "a measured one from the Crystallography Open Database"}, "values": {"band_gap_eV": 3.22, "gap_type": "direct", "valence_top_at": "zone-boundary point k = (0.5, −0.5, 0)", "conduction_bottom_at": "zone-boundary point k = (0.5, −0.5, 0)", "least_direct_gap_eV": 3.22, "band_gap_with_spin_orbit_eV": 3.22}, "ground_state": {"method": "r²SCAN+rVV10", "program": "dft", "energy_above_hull_meV_per_atom": 308, "band_gap_eV": 2.3, "magnetic_order": "none"}, "notes_on_the_results": {"notes": ["The valence bands are as high at the zone-boundary point k = (−0.5, 0.5, 0.5), to within 0.01 eV.", "Spin–orbit coupling doesn't change the gap in r²SCAN on this structure, and so is taken not to change HSE06's.", "The remaining notes are on the crystal's structure and ground state.", "Its volume ends 5% smaller than in the measured structure from which it began. The calculation leaves out thermal and zero-point expansion."]}, "run_times": {"this_property": ["HSE06 single point with band energies (68 atoms, 18 k-points, bands at 6 k-points): 64 s on 32 vCPUs (Intel Xeon).", "r²SCAN single point, 2 runs (68 atoms): 20 s (18 k-points) and 58 s (72 k-points) on 16 vCPUs (Intel Xeon).", "r²SCAN single point with band energies, 2 runs (68 atoms, 18 k-points): 37 s (bands at 40 k-points) and 77 s (bands at 96 k-points) on 16 vCPUs.", "r²SCAN+SOC single point with band energies (68 atoms, 18 k-points, with a search for the band edges over many further k-points): 3.6 min on 16 vCPUs (Intel Xeon).", "Together these used 2.4 vCPU-hours.", "Of these, the runs added for a study of the band edges with spin–orbit coupling (methods run: r²SCAN, r²SCAN+SOC) used 1.8 vCPU-hours.", "A calculation may also rest on runs that weren't added for it."]}}